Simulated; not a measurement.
{"formula": "AlSb", "space_group": "F-43m", "property": "a dopant's or impurity's charge states, levels and formation energy", "of": {"defect": "F on Sb's site"}, "series": ["Guests on Sb's site in AlSb (F-43m)", "F on Sb's site in different crystals"], "results": {"r²SCAN+rVV10": {"method": {"name": "r²SCAN+rVV10 supercell at one k-point, searched from several starting structures in PBEsol, corrected for its size, and set against HSE06's band edges, with the energies of the states that are stable or nearly so from a larger supercell of 128 atoms at four k-points", "program": "VASP 6.6.1 for the supercells and the alignment of the band edges, and our DFT code for the host's permittivities, gap in HSE06 and competing phases, with our own scripts for the search, the relaxations and the size correction", "known_error": "As it's run here, against 16 measured levels of s and p elements on a site (12 in Si or Ge), this method was 0.09 eV off on average, or 7% of the gap (34% at worst), where guessing mid-gap is 31% off. That passed our mark. It gave no value for 2 more. The tests of the method as it's run here weren't blind: the calculation, and our rules for which values count, were refined after results on those cases had been seen, though nothing was fitted to them. Formation energies were checked only for 8 interstitial 3d metals in Si, and were 0.43 eV (16%) from measured ones on average, and mostly too low.", "formation_energies": "They are VASP's, all raised by 0.09 eV, which is our DFT code's difference from it on single points at a charge of 0, each with its own elements. That is because VASP's PAW files here are lighter."}, "values": {"host_band_gap_in_HSE06_eV": 1.76, "stable_charges": [2, 0, -2], "further_charges_may_be_stable": true, "transition_levels": [{"charges": "+2/0", "above_valence_band_eV": 0.35, "below_conduction_band_eV": 1.4}, {"charges": "0/-2", "above_valence_band_eV": 1.14, "below_conduction_band_eV": 0.62}], "formation_energy_with_fermi_level_at_valence_band_top_eV": {"+2": 2.48, "+1": 2.94, "0": 3.18, "-1": 4.4, "-2": 5.46, "-3": 7.67}, "formation_energy_with_fermi_level_in_mid_gap_eV": 3.18, "growth_for_these_energies": {"favours_the_defect": "most", "chemical_potentials_from_elements_at_0_K_eV": {"F": -5.22, "Sb": -0.48}, "in_equilibrium_with": ["elemental Al", "solid AlF₃ from the Materials Project"]}, "capture_of_a_carrier": {"check_of_the_relaxation_energy": {"method": "r²SCAN+rVV10 in VASP, on its own structures, corrected for each cell's size", "in_the_first_supercell_at_one_k_point_eV": 0.23, "in_128_atoms_with_four_k_points_eV": 0.26, "doubt": "With the atoms held in the first supercell, that method's carrier may be mixed with its band, so that value isn't settled."}, "charge_before": -2, "captures": "hole", "zero_phonon_line_eV": 1.06, "relaxation_energy_eV": null, "mean_phonon_energy_meV": null, "huang_rhys_factor": null, "classical_barrier_to_nonradiative_capture_eV": null, "emission_peak_if_radiative_eV": null, "emission_width_at_300_K_eV": null}}, "bader_charges": {"method": "Bader's partition of r²SCAN+rVV10's density in our DFT code, on VASP's structures and spins, in units of e. They are usually much smaller than formal charges.", "doubt": "For this defect, or for many in silicon, our DFT code warned of the partition, or left some electrons in basins without a nucleus. So all these charges may be far off.", "by_the_cell's_charge": {"+2": {"guest": -0.98, "atom_that_it_replaces": -1.84, "nearest_neighbours": [{"element": "Al", "count": 2, "mean_charge": 1.98, "in_the_perfect_crystal": 1.84}]}, "0": {"guest": -1.02, "atom_that_it_replaces": -1.84, "nearest_neighbours": [{"element": "Al", "count": 2, "mean_charge": 1.96, "in_the_perfect_crystal": 1.84}]}, "−2": {"guest": -1.01, "atom_that_it_replaces": -1.84, "nearest_neighbours": [{"element": "Al", "count": 2, "mean_charge": 1.5, "in_the_perfect_crystal": 1.84}]}}}, "second_code": {"method": "Our DFT code repeated the stable states in r²SCAN+rVV10 as single points on VASP's structures and spins, with its own PAW files and its own energies of the elements. It then searched each for a lower electronic state, with the spin free and the atoms held. The structures, the band edges, any change in a larger supercell and any hydrogen-like estimate are taken from the first calculation, so those aren't checked.", "levels_above_valence_band": {"(+2/0)": {"VASP_eV": 0.35, "dft_eV": 0.39, "difference_as_percent_of_the_gap": 1.9}, "(0/−2)": {"VASP_eV": 1.14, "dft_eV": 1.16, "difference_as_percent_of_the_gap": 0.9}}, "formation_energy_from_the_elements_in_mid_gap": {"VASP_eV": -1.64, "dft_eV": -1.56, "difference_as_percent": 5.2}, "search_by_charge": {"+2": "It found no state more than 0.05 eV lower.", "0": "It found no state more than 0.05 eV lower.", "−2": "It found no state more than 0.05 eV lower."}}, "g0w0": {"method": "Our DFT code ran G₀W₀ from r²SCAN, without spin–orbit coupling, on the host's own cell, with a k-mesh of 4×4×4, and on the defect's closed shells, with the supercell's 54 sites and one k-point. A closed shell's quasiparticle gives the level with the atoms held, and our own code corrects that for the cell's size, taking its charge as a point. VASP's energy of the relaxation that follows is added where an electron leaves, and subtracted where one arrives. A level that takes several electrons at once is the mean of its steps. These levels weren't converged in the cell's size or checked against measurements, and a d or f level can depend strongly on the functional from which G₀W₀ starts.", "host's_gap_eV": 1.95, "levels": {"(0/−2)": {"r²SCAN+rVV10's_level_as_percent_of_HSE06's_gap": 65, "G₀W₀'s_level_above_its_valence_band_eV": 1.24, "as_percent_of_its_gap": 64, "steps": [{"from_charge": 0, "to_charge": -1, "G₀W₀'s_level_with_the_atoms_held_eV": 2.01, "r²SCAN+rVV10's_relaxation_energy_eV": 0.64, "doubt": "Relaxed from its copy nearest the initial structure, the final state lies 0.27 eV higher in this supercell, so the relaxation energy is unsure by at least that difference.", "change_in_a_larger_supercell_eV": 0.02}, {"from_charge": -2, "to_charge": -1, "G₀W₀'s_level_with_the_atoms_held_eV": 0.64, "r²SCAN+rVV10's_relaxation_energy_eV": 0.23, "change_in_a_larger_supercell_eV": 0.23, "doubt": "With the atoms held in the first supercell, the carrier may be mixed with its band, so this relaxation energy isn't settled, and the level is less sure."}]}}}}, "HSE06": {"method": {"name": "HSE06 supercell at one k-point, with the atoms relaxed from where r²SCAN+rVV10 left them after a search in PBEsol, and corrected for its size, with r²SCAN+rVV10's changes of energy in a larger supercell of 128 atoms at four k-points", "program": "Our DFT code, after the semilocal runs in VASP 6.6.1, with our own scripts for the search, the relaxations and the size correction", "known_error": "As it's run here, against 18 measured levels of s and p elements on a site (13 in Si or Ge), this method was 0.08 eV off on average, or 9% of the gap (36% at worst), and mostly too high, where guessing mid-gap is 32% off. That passed our mark. The tests of the method as it's run here weren't blind: the calculation, and our rules for which values count, were refined after results on those cases had been seen, though nothing was fitted to them."}, "values": {"host_band_gap_eV": 1.76, "stable_charges": [2, 0, -2], "transition_levels": [{"charges": "+2/0", "above_valence_band_eV": 0.4, "below_conduction_band_eV": 1.35}, {"charges": "0/-2", "above_valence_band_eV": 1.07, "below_conduction_band_eV": 0.68}]}}, "DD-RSH-CAM": {"method": {"name": "DD-RSH-CAM supercell at one k-point, with the atoms relaxed from where r²SCAN+rVV10 left them after a search in PBEsol, and corrected for its size, with r²SCAN+rVV10's changes of energy in a larger supercell of 128 atoms at four k-points", "program": "Our DFT code, after the semilocal runs in VASP 6.6.1, with our own scripts for the search, the relaxations and the size correction", "known_error": "As it's run here, against 16 measured levels of s and p elements on a site (13 in Si or Ge), this method was 0.10 eV off on average, or 10% of the gap (42% at worst), and mostly too high, where guessing mid-gap is 31% off. That passed our mark. It gave no value for 2 more. The tests of the method as it's run here weren't blind: the calculation, and our rules for which values count, were refined after results on those cases had been seen, though nothing was fitted to them."}, "values": {"host_band_gap_eV": 1.79, "stable_charges": [2, 0, -2], "transition_levels": [{"charges": "+2/0", "above_valence_band_eV": 0.39, "below_conduction_band_eV": 1.4}, {"charges": "0/-2", "above_valence_band_eV": 1.07, "below_conduction_band_eV": 0.72}]}}}, "formation_energy_from_the_elements_in_mid_gap": {"about": "The guest comes from its element at 0 K, and any atom that it replaces returns to its own, so no compound limits their chemical potentials. The Fermi level is in the middle of HSE06's gap, and each method has its own lowest charge there. The elements have r²SCAN's structures and magnetic orders in each method, but for weak moments and moves worth under 0.05 eV, and any change that r²SCAN found in a larger supercell is added in each. Unless it's noted otherwise, the r²SCAN and rev-vdW-DF2 values are VASP's, shifted by our DFT code's difference from it on single points in r²SCAN. The HSE06 value comes from the same code and supercells as its levels, with no dispersion forces. The rev-vdW-DF2 value comes from single points in VASP on r²SCAN's structures and spins, at each charge within 0.5 eV of the lowest in r²SCAN. HSE06's and rev-vdW-DF2's formation energies haven't been checked against measurements.", "r²SCAN+rVV10": {"program": "VASP, shifted towards our DFT code", "charge": 0, "energy_eV": -1.56}, "HSE06": {"program": "our DFT code", "charge": 0, "energy_eV": -1.28, "by_charge_with_fermi_level_at_valence_band_top_eV": {"+2": -2.08, "0": -1.28, "−2": 0.87}}, "rev-vdW-DF2": {"program": "VASP, shifted towards our DFT code", "charge": 0, "energy_eV": -1.97}, "agreement": {"on_the_sign": "they agree", "spread_eV": 0.69, "spread_as_percent_of_the_mean_size": 43}}, "explaining_quantities": {"about": "These are for the first supercell, and the charges that came out stable, except those whose energy is only an estimate. Each functional relaxes from the last one's structure, and stops once it's predicted to gain under 8 meV more (16 in r²SCAN, after its first step), so distances may be a few hundredths of an Å off its own minimum, or still the last one's. One k-point can split bonds that should be equal, by as much as 6% for a soft centre in a narrow gap, and so a splitting of that size doesn't show a real distortion. A guest's move off its site may be false too. Orbitals are Kohn–Sham ones at the supercell's one k-point, which misses the band edges, and count from that functional's own valence-band top with no correction for the cell's charge, so they aren't transition levels. The nearest atoms needn't all be bonded.", "host_band_edges_on_r²SCAN+rVV10's_structure_with_the_mean_potentials_aligned": {"r²SCAN+rVV10": {"valence_band_top_eV": 0.0, "conduction_band_bottom_eV": 1.42}, "HSE06": {"valence_band_top_eV": -0.26, "conduction_band_bottom_eV": 1.49}}, "host_static_permittivity_in_r²SCAN_principal_values": [11.5, 11.5, 11.5], "r²SCAN+rVV10": {"moments_and_shares": "within VASP's atomic spheres", "nearest_atoms_of_the_replaced_atom_Å": {"Al": [2.67, 2.67, 2.67, 2.67]}, "by_charge": {"+2": {"nearest_atoms_Å": {"Al": [1.92, 1.92], "Sb": [3.63, 3.64]}, "guest_off_its_site_Å": 1.1, "largest_move_of_a_host_atom_Å": 0.61, "the_cell's_moment_μB": 0, "highest_filled_orbital": {"eV": -0.21, "percent_on_the_guest": 0}, "lowest_empty_orbital": {"eV": 0.8, "percent_on_the_guest": 5}}, "0": {"no_atom_moved_in_this_functional": true, "nearest_atoms_Å": {"Al": [1.9, 1.91, 3.37, 3.38]}, "guest_off_its_site_Å": 1.36, "largest_move_of_a_host_atom_Å": 0.59, "the_cell's_moment_μB": 0, "highest_filled_orbital": {"eV": -0.14, "percent_on_the_guest": 0}, "lowest_empty_orbital": {"eV": 1.48, "percent_on_the_guest": 6}}, "-2": {"nearest_atoms_Å": {"Al": [1.8, 1.87], "Sb": [3.37, 3.39]}, "guest_off_its_site_Å": 1.34, "largest_move_of_a_host_atom_Å": 1.97, "the_cell's_moment_μB": 0, "highest_filled_orbital": {"eV": 0.06, "percent_on_the_guest": 1}, "lowest_empty_orbital": {"eV": 1.5, "percent_on_the_guest": 1}}}}, "HSE06": {"moments_and_shares": "Hirshfeld's and Voronoi's, in our DFT code", "nearest_atoms_of_the_replaced_atom_Å": {"Al": [2.67, 2.67, 2.67, 2.67]}, "by_charge": {"+2": {"nearest_atoms_Å": {"Al": [1.92, 1.92], "Sb": [3.63, 3.64]}, "guest_off_its_site_Å": 1.12, "largest_move_of_a_host_atom_Å": 0.68, "the_cell's_moment_μB": 0, "highest_filled_orbital": {"percent_on_the_guest": 0}, "lowest_empty_orbital": {"eV": 1.32, "percent_on_the_guest": 8}}, "0": {"nearest_atoms_Å": {"Al": [1.9, 1.91, 3.41, 3.41]}, "guest_off_its_site_Å": 1.37, "largest_move_of_a_host_atom_Å": 0.58, "the_cell's_moment_μB": 0, "highest_filled_orbital": {"eV": -0.2, "percent_on_the_guest": 0}, "lowest_empty_orbital": {"eV": 1.88, "percent_on_the_guest": 4}}, "-2": {"nearest_atoms_Å": {"Al": [1.8, 1.87], "Sb": [3.37, 3.39]}, "guest_off_its_site_Å": 1.33, "largest_move_of_a_host_atom_Å": 2.02, "the_cell's_moment_μB": 0, "highest_filled_orbital": {"eV": 0.0, "percent_on_the_guest": 2}, "lowest_empty_orbital": {"eV": 1.83, "percent_on_the_guest": 2}}}}, "DD-RSH-CAM": {"moments_and_shares": "Hirshfeld's and Voronoi's, in our DFT code", "nearest_atoms_of_the_replaced_atom_Å": {"Al": [2.67, 2.67, 2.67, 2.67]}, "by_charge": {"+2": {"nearest_atoms_Å": {"Al": [1.91, 1.91], "Sb": [3.63, 3.63]}, "guest_off_its_site_Å": 1.12, "largest_move_of_a_host_atom_Å": 0.67, "the_cell's_moment_μB": 0, "highest_filled_orbital": {"eV": -0.26, "percent_on_the_guest": 0}, "lowest_empty_orbital": {"eV": 1.34, "percent_on_the_guest": 8}}, "0": {"nearest_atoms_Å": {"Al": [1.89, 1.9, 3.4, 3.4]}, "guest_off_its_site_Å": 1.37, "largest_move_of_a_host_atom_Å": 0.58, "the_cell's_moment_μB": 0, "highest_filled_orbital": {"eV": -0.19, "percent_on_the_guest": 0}, "lowest_empty_orbital": {"eV": 1.91, "percent_on_the_guest": 4}}, "-2": {"nearest_atoms_Å": {"Al": [1.79, 1.86], "Sb": [3.37, 3.39]}, "guest_off_its_site_Å": 1.33, "largest_move_of_a_host_atom_Å": 2.0, "the_cell's_moment_μB": 0, "highest_filled_orbital": {"eV": -0.01, "percent_on_the_guest": 2}, "lowest_empty_orbital": {"eV": 1.87, "percent_on_the_guest": 2}}}}}, "structure": {"host": {"relaxed_in": "r²SCAN+rVV10", "relaxed_by": "our DFT code", "cell": {"a": 6.158}, "sites": [["Al", "4a", 0, 0, 0], ["Sb", "4c", 0.25, 0.25, 0.25]], "starting_structure": "a measured one from the Crystallography Open Database"}, "defect_in_r²SCAN+rVV10": {"supercell_vectors_Å": [[9.237, 0.0, -9.237], [0.0, 9.237, -9.237], [9.237, 9.237, 0.0]], "the_16_nearest_atoms_from_the_guest_by_charge_Å": {"+2": [["Al", -1.29, -0.57, -1.3], ["Al", 1.3, -0.58, 1.29], ["Sb", -3.03, -2.0, 0.08], ["Sb", -0.09, -2.01, 3.03], ["Sb", 0.1, -2.0, -3.04], ["Sb", 3.04, -2.0, -0.1], ["Al", -1.85, 3.04, 1.85], ["Al", 1.87, 3.04, -1.87], ["Sb", -2.91, 1.01, -2.92], ["Sb", 2.92, 1.0, 2.91], ["Al", -1.58, -3.66, 1.58], ["Al", 1.59, -3.65, -1.59], ["Sb", -3.08, 1.09, 3.08], ["Sb", 3.1, 1.09, -3.1], ["Al", -4.63, -0.44, 1.52], ["Al", -1.53, -0.44, 4.63]], "0": [["Al", -1.32, -0.39, -1.31], ["Al", 1.33, -0.38, 1.32], ["Al", 1.14, 2.98, -1.11], ["Al", -1.12, 2.98, 1.15], ["Sb", 0.08, -1.8, -3.08], ["Sb", -3.08, -1.79, 0.08], ["Sb", 3.09, -1.79, -0.06], ["Sb", -0.06, -1.79, 3.1], ["Al", -1.57, -3.39, 1.6], ["Al", 1.59, -3.39, -1.58], ["Sb", -2.9, 1.25, -2.9], ["Sb", 2.93, 1.24, 2.93], ["Sb", 2.89, 1.53, -2.87], ["Sb", -2.87, 1.53, 2.89], ["Al", 1.58, -0.11, -4.52], ["Al", -4.53, -0.11, 1.58]], "-2": [["Al", 1.23, 0.56, -1.19], ["Al", -1.02, -1.16, 1.05], ["Sb", -0.42, 1.94, -2.73], ["Sb", 2.75, 1.92, 0.46], ["Al", -2.0, -2.58, -0.92], ["Al", 0.97, -2.56, 2.05], ["Sb", -3.27, 1.68, 0.53], ["Sb", -0.53, 1.67, 3.3], ["Sb", 2.72, -1.16, -2.68], ["Al", -1.99, 3.37, -1.07], ["Al", 1.09, 3.35, 2.03], ["Sb", -3.51, -1.2, -2.64], ["Sb", 2.69, -1.2, 3.56], ["Al", -1.95, 0.31, -4.19], ["Al", 4.23, 0.31, 2.0], ["Sb", -3.23, -1.27, 3.26]]}}}, "notes": {"on all the methods": ["Charges from +2 to −4 were calculated, in a supercell of 54 atoms whose images lie 13.1 Å apart. There, at one mean-value k-point, away from Γ, VASP relaxed 106 defect structures with PBEsol, and then, with r²SCAN+rVV10, the best at each charge that the defect held. A relaxation stops, often at its first step in the second functional, once it is predicted to gain under 4 meV more in the first or 8 meV in the second (16 after its first step), and that gain is counted. One that runs out of steps may have up to 50 meV left. The size correction (after Kumagai and Oba) uses a static permittivity of 11.5. Of the structures in PBEsol, 72 began from random distortions, at charges of +2, +1, 0, −1, −2 and −3, and three of these came to no usable end. Where PBEsol left other forms near the best there, the lowest few were relaxed in r²SCAN+rVV10 too. Last, nine in PBEsol began from the best structure of a nearby charge. That stage found no clearly lower state that is counted. Since the first supercell's size can decide between close structures, one more of them, at a charge of −2, was relaxed in r²SCAN+rVV10 in a larger one too. No clearly lower state came of that.", "Only the nearest neighbours are listed, so longer bonds may be left out.", "Every value leaves out spin–orbit coupling, which in r²SCAN+rVV10 narrows the host's gap by 0.21 eV (14%).", "The host was relaxed with its symmetry kept. On a coarser k-mesh that both codes took, VASP's gap with the supercell's PAW files differs from our DFT code's in HSE06 by +0.052 eV (+3.0%), and in DD-RSH-CAM by +0.204 eV (+11.4%). The conduction-band bottom is set by our DFT code's gap, so depths below it from VASP's cells would change by as much against VASP's own.", "DD-RSH-CAM's share of exact exchange comes from the electronic permittivity in r²SCAN, and wasn't made self-consistent. Fitted to the screening in the random-phase approximation on r²SCAN's bands, its inverse range is 1.14 Å⁻¹.", "The search can still miss a lower structure. In 91 settled defects of a random sample, twelve further random starting structures at each charge that they held lowered the least energy at some Fermi level by over 0.1 eV in 11, in r²SCAN's first supercell. The median of those falls was 0.4 eV (17% of the gap), and the largest 1.9 eV. Counting unstable charges too, 27 of 424 states fell by over 0.1 eV. This record's values include no such further random structures.", "To scale any error here, 0.1 eV is 5.7% of this crystal's gap in HSE06. The tests and other runs of ours that the methods' notes cite mostly used earlier builds of the programs."], "on r²SCAN+rVV10": ["Aligned by the mean electrostatic potential, HSE06's valence-band top lies 0.26 eV below r²SCAN+rVV10's, and its conduction-band bottom 0.07 eV above r²SCAN+rVV10's, whose gap is 1.42 eV with the supercell's settings. Unless it is said below, a deep level stays put while those edges move, so its depth changes by that edge's shift.", "With r²SCAN+rVV10, VASP also relaxed the states that are stable or nearly so in a larger supercell, of 128 atoms whose images lie 17.4 Å apart, and corrected them likewise. That changed their energies by −0.01 eV at +2, +0.09 eV at +1, −0.04 eV at 0, −0.02 eV at −1 and +0.21 eV at −2. In that cell they and the perfect crystal were last relaxed with four k-points in place of one, which by itself changed their energies by up to 0.15 eV. The results include those changes, while the structures and the relaxation that follows a capture are the first cell's. Any other charge takes the change of the nearest one that was repeated. Counting from the valence-band top, the first cell alone gave (+2/+1) at 0.36 eV; (+1/0) at 0.38 eV; (0/−2) at 1.02 eV. A still larger cell might move (0/−2) by up to as much again, either way.", "The level (+2/0) takes more than one electron at once (negative U), and there the charge +1 lies 0.11 eV higher. The level (0/−2) takes more than one electron at once, but there the charge −1 lies 0.08 eV higher, so near that a negative U isn't shown.", "At a charge of +2, it has 2 Al at 1.92 Å, where Sb had 4 Al at 2.67 Å (of which 2 Al are now 4.02 Å away), and lies 1.1 Å off the site. At a charge of 0, it has 2 Al at 1.91 Å, where Sb had 4 Al at 2.67 Å (of which 2 Al are now 3.38 Å away), and lies 1.4 Å off the site. At a charge of −2, it has 2 Al at 1.80 to 1.87 Å, where Sb had 4 Al at 2.67 Å (of which 2 Al are now 3.41 Å away), and lies 1.3 Å off the site, and one Al atom has moved 2.0 Å towards the defect's site.", "At a charge of −2 the defect can capture a hole from the valence-band top, which frees 1.06 eV. The atoms then move, by 5.5 amu^½ Å in mass-weighted distance. Any error in HSE06's gap passes into these energies. This capture is at the level (−1/−2), 1.06 eV above the valence-band top and 0.70 eV below the conduction-band bottom. That isn't among the levels above, since the state at a charge of −1 misses being stable by 0.08 eV where it comes nearest. In that state, with one unpaired electron and 45% of the atoms' spin on two Al, it has 2 Al at 1.80 to 1.94 Å, where Sb had 4 Al at 2.67 Å (of which 2 Al are now 3.35 Å away), and lies 1.4 Å off the site, and one Al atom has moved 1.2 Å towards the defect's site. With the atoms held, the captured hole's level lies near its band as the supercell's own run has that, which needn't be at the edge from which these energies count. So it may be mixed with that band's states, which would weaken the forces, and the relaxation energy, the phonons' energy, the Huang–Rhys factor, the barrier and any emission aren't settled. In our tests of an earlier version of this method in GaN, emission peaks were 0.15 to 0.9 eV too low, or 4 to 26% of its gap.", "With the Fermi level at the valence-band top, the formation energy is 10.02 eV at a charge of −4. By these runs that charge is never stable, and in a larger cell the defect may not keep it.", "F₂ is taken as no richer than at 1000 K and 1 bar, and all else is at 0 K.", "The size correction reaches 1.6 eV in the first supercell, so the energy at a charge of −3 is less sure.", "The chemical potentials rest on energies at 0 K in r²SCAN+rVV10, by our DFT code, of the elements, the host and any competing phases, each relaxed within its symmetry and searched for lower magnetic states in small cells. Those phases were picked from lists of known and predicted crystals by earlier calculations and learned potentials' estimates, so one may have been missed. Unmeasured cells that seem to be only the host with a little of the guest weren't counted."], "on HSE06": ["Our DFT code then relaxed the perfect cell and seven of the defect's structures in HSE06, on the same lattice but without dispersion forces. The perfect cell's atoms hardly moved. The valence-band top is the perfect cell's highest level, moved by HSE06's step from its k-point to the true top, and the gap of 1.8 eV is HSE06's by our DFT code.", "At each structure's end our DFT code searched for a lower electronic state, with the net spin free. The atoms were held in that search, so it can miss a state that is lower only once they have moved. For the states that count it found none more than 0.03 eV lower.", "With r²SCAN+rVV10, VASP also relaxed the states that are stable or nearly so in a larger supercell, of 128 atoms whose images lie 17.4 Å apart, and corrected them likewise. That changed their energies by −0.01 eV at +2, +0.09 eV at +1, −0.04 eV at 0, −0.02 eV at −1 and +0.21 eV at −2. In that cell they and the perfect crystal were last relaxed with four k-points in place of one, which by itself changed their energies by up to 0.15 eV. HSE06 wasn't run in that cell, and its energies at those charges are given the same changes. A still larger cell might move a level by up to as much again, either way. Any other charge takes the change of the nearest one that was repeated.", "As the Fermi level rises through the gap, the defect's charge goes from +2 to 0, then −2. (+2/0) lies 0.40 eV above the valence-band top and 1.35 eV below the conduction-band bottom. It takes more than one electron at once (negative U), and there the charge +1 lies 0.18 eV higher. (0/−2) lies 1.07 eV above the valence-band top and 0.68 eV below the conduction-band bottom. It takes more than one electron at once (negative U), and there the charge −1 lies 0.17 eV higher.", "Counting from the valence-band top, the study from r²SCAN+rVV10's energies, in the same gap, has (+2/0) at 0.35 eV; (0/−2) at 1.14 eV.", "At a charge of +2, it has 2 Al at 1.92 Å, where Sb had 4 Al at 2.67 Å (of which 2 Al are now 4.11 Å away), and lies 1.1 Å off the site. At a charge of 0, it has 2 Al at 1.91 Å, where Sb had 4 Al at 2.67 Å (of which 2 Al are now 3.41 Å away), and lies 1.4 Å off the site. At a charge of −2, it has 2 Al at 1.80 to 1.87 Å, where Sb had 4 Al at 2.67 Å (of which 2 Al are now 3.42 Å away), and lies 1.3 Å off the site, and one Al atom has moved 2.0 Å towards the defect's site.", "The defect's own relaxation in HSE06 gained 0.01 eV at +2, 0.00 eV at +1, 0.01 eV at 0, 0.01 eV at −1, 0.03 eV at −2, 0.03 eV at −3 and 0.01 eV at −4.", "The following capture's numbers are only for information, and aren't settled, since one of its two states isn't counted as stable. At a charge of −2 the defect can capture a hole from the valence-band top, which frees 0.90 eV. The atoms then move, by 5.9 amu^½ Å in mass-weighted distance, and give 0.27 eV to phonons, so the emission peaks at 0.63 eV. By the forces that set off that motion, the phonons' mean energy is 20 meV, and so the Huang–Rhys factor is 14. That makes the band 0.17 eV wide at half its height in the cold, and 0.29 eV at 300 K. The two states' parabolas cross 0.37 eV up, which is the classical barrier to capture without light. Any error in HSE06's gap passes into these energies. This capture is at the level (−1/−2), 0.90 eV above the valence-band top and 0.85 eV below the conduction-band bottom. That isn't among the levels above, since the state at a charge of −1 misses being stable by 0.17 eV where it comes nearest. In that state, with one unpaired electron and 53% of the atoms' spin on three Al, it has 2 Al at 1.80 to 1.94 Å, where Sb had 4 Al at 2.67 Å (of which 2 Al are now 3.37 Å away), and lies 1.4 Å off the site, and one Al atom has moved 1.2 Å towards the defect's site."], "on DD-RSH-CAM": ["Our DFT code then relaxed the perfect cell and seven of the defect's structures in DD-RSH-CAM, on the same lattice but without dispersion forces. The perfect cell's atoms hardly moved. The valence-band top is the perfect cell's highest level, moved by DD-RSH-CAM's step from its k-point to the true top, and the gap of 1.8 eV is DD-RSH-CAM's by our DFT code. DD-RSH-CAM's share of exact exchange falls from 100% at short range to 10% at long range, which is the inverse of the crystal's electronic permittivity, and is half way between at 0.4 Å.", "At each structure's end our DFT code searched for a lower electronic state, with the net spin free. The atoms were held in that search, so it can miss a state that is lower only once they have moved. For the states that count it found none more than 0.03 eV lower.", "With r²SCAN+rVV10, VASP also relaxed the states that are stable or nearly so in a larger supercell, of 128 atoms whose images lie 17.4 Å apart, and corrected them likewise. That changed their energies by −0.01 eV at +2, +0.09 eV at +1, −0.04 eV at 0, −0.02 eV at −1 and +0.21 eV at −2. In that cell they and the perfect crystal were last relaxed with four k-points in place of one, which by itself changed their energies by up to 0.15 eV. DD-RSH-CAM wasn't run in that cell, and its energies at those charges are given the same changes. A still larger cell might move a level by up to as much again, either way. Any other charge takes the change of the nearest one that was repeated.", "As the Fermi level rises through the gap, the defect's charge goes from +2 to 0, then −2. (+2/0) lies 0.39 eV above the valence-band top and 1.40 eV below the conduction-band bottom. It takes more than one electron at once (negative U), and there the charge +1 lies 0.16 eV higher. (0/−2) lies 1.07 eV above the valence-band top and 0.72 eV below the conduction-band bottom. It takes more than one electron at once (negative U), and there the charge −1 lies 0.12 eV higher.", "Counting from the valence-band top, the study from r²SCAN+rVV10's energies, in HSE06's gap of 1.8 eV, has (+2/0) at 0.35 eV; (0/−2) at 1.14 eV. That puts (+2/0) 1.40 eV and (0/−2) 0.62 eV below HSE06's conduction-band bottom.", "At a charge of +2, it has 2 Al at 1.91 Å, where Sb had 4 Al at 2.67 Å (of which 2 Al are now 4.10 Å away), and lies 1.1 Å off the site. At a charge of 0, it has 2 Al at 1.90 Å, where Sb had 4 Al at 2.67 Å (of which 2 Al are now 3.40 Å away), and lies 1.4 Å off the site. At a charge of −2, it has 2 Al at 1.79 to 1.86 Å, where Sb had 4 Al at 2.67 Å (of which 2 Al are now 3.41 Å away), and lies 1.3 Å off the site, and one Al atom has moved 2.0 Å towards the defect's site.", "The defect's own relaxation in DD-RSH-CAM gained 0.01 eV at +2, 0.02 eV at +1, 0.01 eV at 0, 0.04 eV at −1, 0.04 eV at −2, 0.06 eV at −3 and 0.04 eV at −4.", "The following capture's numbers are only for information, and aren't settled, since one of its two states isn't counted as stable. At a charge of −2 the defect can capture a hole from the valence-band top, which frees 0.95 eV. The atoms then move, by 5.8 amu^½ Å in mass-weighted distance, and give 0.27 eV to phonons, so the emission peaks at 0.68 eV. By the forces that set off that motion, the phonons' mean energy is 21 meV, and so the Huang–Rhys factor is 13. That makes the band 0.18 eV wide at half its height in the cold, and 0.29 eV at 300 K. The two states' parabolas cross 0.42 eV up, which is the classical barrier to capture without light. Any error in DD-RSH-CAM's gap passes into these energies. This capture is at the level (−1/−2), 0.95 eV above the valence-band top and 0.84 eV below the conduction-band bottom. That isn't among the levels above, since the state at a charge of −1 misses being stable by 0.12 eV where it comes nearest. In that state, with one unpaired electron and 53% of the atoms' spin on three Al, it has 2 Al at 1.75 to 1.89 Å, where Sb had 4 Al at 2.67 Å (of which 2 Al are now 3.38 Å away), and lies 1.4 Å off the site, and one Al atom has moved 1.2 Å towards the defect's site."]}, "run_times": ["HSE06 single point, with a search for lower states, in our DFT code, 2 runs (54 atoms): 12 to 15 s each on one H200.", "HSE06 relaxation, with a search for lower states, in our DFT code, 8 runs (54 atoms): 14 to 24 s each on one H200.", "HSE06 band edges of the host in our DFT code (2 atoms): 14 s on 16 vCPUs (Intel Xeon).", "DD-RSH-CAM single point, with a search for lower states, in our DFT code, 2 runs (54 atoms): 18 to 24 s each on one H200.", "DD-RSH-CAM relaxation, with a search for lower states, in our DFT code, 8 runs (54 atoms): 13 to 39 s each on one H200.", "DD-RSH-CAM band edges of the host in our DFT code (2 atoms): 27 s on 16 vCPUs (Intel Xeon).", "HSE06 single point of a reference in our DFT code, 2 runs (2 atoms): 5 to 36 s each on 8 vCPUs (AMD EPYC).", "r²SCAN+rVV10 single point, with a search for lower states, in our DFT code, 4 runs (54 atoms): 45 to 142 s each on 8 vCPUs (AMD EPYC, Intel Xeon).", "r²SCAN+rVV10 single point of a reference in our DFT code, 2 runs (2 atoms): 4 to 14 s each on 8 vCPUs (AMD EPYC, Intel Xeon).", "G₀W₀ of the host in our DFT code (2 atoms): 20 s on 16 vCPUs (Intel Xeon).", "G₀W₀ of a doped supercell in our DFT code, 2 runs (54 atoms): 144 to 155 s each on 16 vCPUs (Intel Xeon)."]}